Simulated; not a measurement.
{"formula": "CoNiPt", "space_group": "I4mm", "property": "electric field gradients and quadrupole couplings", "method": {"name": "r²SCAN", "program": "our DFT code", "known_error": "These runs use our DFT code's usual PAW data, as the ground state did."}, "notes": ["The gradients are for atoms at rest. Vzz is the tensor's principal value of largest size. A coupling is the size of eQVzz/h, for the isotope's tabulated quadrupole moment Q (Stone, IAEA, INDC(NDS)-0833, 2021).", "Spin–orbit coupling is left out, which can move the gradients at and beside Pt. In our tests it moved some heavy elements' by next to nothing, and Bi's in Bi₂Se₃ by over half.", "We haven't compared a gradient at Pt with measurement, so the known error doesn't cover it.", "The gradients are those of the magnetic state, whose order, uneven filling of the orbitals or slight distortion can give a site a gradient or an asymmetry that the structure's symmetry forbids. Where it makes a site's atoms differ, the largest is given. An NQR line leaves out the hyperfine field of that order, which would split it.", "The remaining notes are on the crystal's structure and ground state.", "r²SCAN puts the magnetic metals Cr, Fe and Co too low in energy beside many of their compounds, so one that has been made can seem unstable, most of all where that element is among its competing phases.", "r²SCAN can give a metal moments that are too large, or that the real one lacks, and can choose the wrong order."], "caution": "Some of these results are doubtful; see the notes after them.", "values": {"sites": {"Co": {"Vzz_1e21_V_per_m2": -4.56, "asymmetry": 0.0, "isotope": "59Co", "quadrupole_coupling_size_MHz": 46.3, "highest_NQR_line_MHz": 9.93}, "Ni": {"Vzz_1e21_V_per_m2": -3.03, "asymmetry": 0.0, "isotope": "61Ni", "quadrupole_coupling_size_MHz": 11.9, "highest_NQR_line_MHz": 5.93}, "Pt": {"Vzz_1e21_V_per_m2": 12.6, "asymmetry": 0.0, "Vzz_axis": "along c"}}}, "structure": {"cell": {"a": 2.64, "c": 10.698}, "sites": [["Co", "2a", 0, 0, 0], ["Ni", "2a", 0, 0, 0.3486], ["Pt", "2a", 0, 0, 0.673]], "relaxed_in": "r²SCAN", "starting_structure": "a calculated one from the Alexandria database"}, "ground_state": {"method": "r²SCAN", "program": "our DFT code", "energy_above_hull_meV_per_atom": 59, "magnetic_order": "ferromagnetic"}, "notes_on_the_results": {"notes": ["By Löwdin's projections in our DFT code, Pt's d orbitals hold 9.03 electrons, and dxy + dx²−y² − (dxz + dyz)/2 − dz² is −0.07, with z along the axis of Vzz. These counts move charge from anions to cations, so they compare only between sites with like neighbours, and to about 0.03 electron. A positive imbalance makes Vzz more positive, but uneven p orbitals, which aren't counted, often outweigh it.", "The gradient at Pt is what is left of large parts that cancel.", "The gradient at Ni is less sure than the known error says. In our repeats of gradients over 0.3 × 10²¹ V/m² that passed our other checks, our DFT code's and VASP's sizes differed by over a quarter at 17 of 48 sites of Ni, against 4% of the sites of most other elements.", "At Co and Ni, a coarser mesh of k-points may change the gradient by up to a quarter, or by 0.04 × 10²¹ V/m² where it is small.", "The remaining notes are on the crystal's structure and ground state.", "Another structure of this formula, one from Alexandria in space group Imm2, lies 34 meV per atom below the crystal."]}, "run_times": {"this_property": ["Our DFT code, r²SCAN single point with electric field gradients (3 atoms, 30,375 k-points, spin-polarised): 2.3 min on 16 vCPUs (Intel Xeon).", "Our DFT code, r²SCAN single point with electric field gradients on a coarser k-mesh as a check (3 atoms, 11,979 k-points, spin-polarised): 4.7 min on 4 vCPUs (Intel Xeon).", "Our DFT code, r²SCAN single point (3 atoms, 6,561 k-points, spin-polarised): 97 s on 4 vCPUs (AMD EPYC).", "Together these used 62 vCPU-minutes."]}}